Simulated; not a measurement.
{"formula": "La3AgGeS7", "space_group": "P6_3", "property": "surface energy and band edges", "of": {"face": "(1 1 -2 1)", "terminations": ["S, with S at 0.33 Å and S at 0.94 Å beneath it as cut", "S, with S at 0.67 Å and GeS at 1.03 Å beneath it as cut"]}, "method": {"name": "r²SCAN on a slab", "program": "dft"}, "notes": ["The cut isn't flat, but goes round some atoms.", "The cut breaks 12.6 La–S (2.93 to 3.15 Å) and 0.7 Ge–S (2.23 Å) bonds per nm², besides 1.4 Ag–La (3.33 Å) and 0.7 Ag–Ag (2.94 Å) contacts, for the two new faces together.", "The slab's two sides differ, so its energy and stress are their means, and any pair of numbers is in the order of the terminations.", "The slab is bare and stoichiometric. A learned potential (PET-OMat) chose its cut.", "The remaining notes are on the crystal's structure and ground state.", "r²SCAN puts Cu's and Ag's filled d levels too high, so such a compound's gap is typically 0.6 to 1.1 eV too narrow, and can close."], "caution": "Some of these results are doubtful; see the notes after them.", "values": {"mean_surface_energy_J_per_m2": null, "ionisation_energy_eV": null, "electron_affinity_eV": null}, "structure": {"cell": {"a": 10.502, "c": 5.877}, "sites": [["Ag", "2a", 0, 0, 0], ["La", "6c", 0.1238, 0.359, 0.0424], ["Ge", "2b", "1/3", "2/3", 0.6284], ["S", "2b", "1/3", "2/3", 0.2566], ["S", "6c", 0.0908, 0.2646, 0.5275], ["S", "6c", 0.1114, 0.5892, 0.7787]], "relaxed_in": "r²SCAN", "starting_structure": "a calculated one from the Materials Project", "slab": {"atoms": 120, "thickness_A": 19.6, "surface_cell": {"a": 12.03, "b": 12.03, "gamma": 98.2}}}, "ground_state": {"method": "r²SCAN", "program": "dft", "energy_above_hull_meV_per_atom": 0, "magnetic_order": "none"}, "notes_on_the_results": {"notes": ["As cut, the slab has an electric field inside, from a polar cut or from charge that passes between its sides, and it wasn't relaxed. Another termination of this face needn't have one. Such a field tilts a slab's levels, and makes its energy depend on its thickness. So its figures are unreliable, and none is given as a value."], "on_the_method": {"known_error": "None applies, since it gives no value."}}, "run_times": {"this_property": ["The learned potential PET-OMat, first guess at the structure, which DFT may not use (24 atoms): 10 s on 4 vCPUs (AMD EPYC).", "The learned potential PET-OMat, screening and relaxations of candidate slabs, 5 runs (at most 128 atoms): from 64 s (1 face) to 5.6 min (13 faces) on 16 vCPUs, summing to 12 min.", "r²SCAN relaxation in a fixed cell, 8 runs (cell with vacuum): from 46 s (48 atoms, 3 k-points, 8 steps) to 82 s (72 atoms, 6 k-points, 5 steps) on 16 vCPUs (AMD EPYC), summing to 8.0 min.", "r²SCAN single point, 25 runs: from 21 s (48 atoms, 3 k-points, cell with vacuum) to 16 min (120 atoms, 25 k-points, cell with vacuum) on 16 vCPUs (AMD EPYC), summing to 55 min.", "r²SCAN single point, 5 runs (24 atoms): from 25 s (20 k-points) to 52 s (40 k-points) on 4 vCPUs (AMD EPYC), summing to 3.2 min.", "r²SCAN single point (120 atoms, 30 k-points, cell with vacuum): 7.7 min on 32 vCPUs (AMD EPYC).", "r²SCAN single point with band energies, 4 runs (72 atoms, 8 k-points, cell with vacuum): from 2.3 min to 2.8 min (both of those: bands at 13 k-points) on 16 vCPUs (AMD EPYC), summing to 10 min.", "r²SCAN single point with band energies, 2 runs (24 atoms, bands at 1 k-point): 22 s (16 k-points) and 36 s (36 k-points) on 4 vCPUs (AMD EPYC).", "HSE06 single point with band energies (24 atoms, 36 k-points, bands at 4 k-points): 54 s on 32 vCPUs (AMD EPYC).", "HSE06 single point, 4 runs (48 atoms, cell with vacuum): from 17 min (3 k-points) to 50 min (6 k-points) on 16 vCPUs (AMD EPYC), summing to 2.2 h.", "Together these used 63 vCPU-hours.", "These runs were for 10 cuts of its faces together."]}}